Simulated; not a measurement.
{"title": "He dissolved in Ti, between its sites and at its vacancies", "series": ["He in elemental metals, at vacancies", "He in elemental metals, between the sites", "Light impurities in Ti, at vacancies", "Light impurities in Ti, between the sites"], "method": "Plane-wave PAW DFT in VASP 6.6.1, in a neutral periodic cell of the ideal crystal, of fixed size, with no spin–orbit coupling. The supercells have no spin, though PBEsol tested the guest's main structures for a moment. The learned potentials PET-MAD-S 1.6 and PET-OMAD-S 1.0 proposed structures and shaped the optimiser's steps, and give none of the values. r²SCAN relaxed them with quicker settings: a coarse 2×2×2 k-mesh, a smearing of 0.2 eV, a cutoff of 400 eV, and softer PAW datasets, some with fewer semicore shells. Those also gave the guest's force constants, by central differences with the host held still. Its final energies are single points at 500 eV, with the recommended or harder datasets, on a 5×5×4 mesh in the coarse mesh's density (Harris's energy), extrapolated from a smearing of 0.1 eV to none. For those each structure was given any symmetry that it had within 0.1 Å, and stretched to those datasets' lattice, which was relaxed at 800 eV. r²SCAN+rVV10, PBEsol and RPBE gave single points at those structures on the coarse mesh, stretched to each one's own lattice (for r²SCAN+rVV10 only to first order, by the pressure), and take r²SCAN's correction for the mesh and its force constants. Each relaxed its own gases and elements.", "search": "Each potential relaxed the guest from starts all over the crystal and within 2.8 Å of each vacancy, and shook the lowest forms. r²SCAN screened the unlike low ones by single points, and relaxed the likeliest. A lower form can be missed, and the guest meets no other defect or guest. Twenty random cases were searched again, harder and from another seed but with the same potentials. They gave no lower interstitial, and one trap that was 0.04 eV lower. ", "definitions": "A solution energy is that of putting one guest atom in the crystal, in the lowest form found, and is positive where that costs energy. It's static unless it has the zero-point energies, of the guest and the gas alone. At a vacancy the guest may take the empty site or lie beside it, and the removed atom joins the host. A binding energy is that gained when an interstitial guest meets a vacancy that is already there. A solubility is the guests per host atom in equilibrium with 1 bar of each named gas, for an ideal gas and guests that don't meet. Above about −2 it only says how far the guest's activity must fall for the solution to be dilute, and any compound that the guest forms with the host would cap it. Values at a temperature count the guest's own harmonic vibrations and its equivalent places, but not the host's vibrations, expansion, melting or changes of phase, which can be worth a decade or two. A relaxation volume is the defect's swelling of the crystal at a fixed shape: the rise in the cell's pressure times its volume, over the bulk modulus for an even scaling of the perfect crystal. A free crystal's can differ much where the crystal is anisotropic or its atoms shift under pressure, and a small one even in sign. The strain energy is roughly what the even swelling would release, and hasn't been taken off.", "known_errors": "The main method was set against measurements of helium in metals, few of which are the metals of chips: 3 vacancies' binding or dissociation energies were off by 18% on average (0.52 eV, at worst 0.86, and 3 too high), and their changes between hosts by 21%, with the right sign in 3 of the 3 large ones. That had too few cases for a verdict. Any other quantity here is unchecked. In tests, a still finer mesh moved solution and binding energies by up to 0.07 eV (6%) in eight cases, harder datasets at 600 eV by up to 0.04 eV (1%) in six, and a self-consistent density moved five solution energies by up to 0.03 eV (1%). Seventeen metals' vacancies were within 3% of a second program's. The fine mesh's own correction can be 0.6 eV (20 to 60%), so the other methods, which borrow it, aren't wholly independent. The cell's size wasn't tested. Relaxation volumes come from the coarse mesh, and were up to 12% off for five interstitials, and probably about 20% for copper's vacancy, though one doubtful test gave 50%.", "host": {"name": "Ti", "structure": "hexagonal close-packed", "space_group": "P6_3/mmc (194)", "r²SCAN lattice constants, Å": [2.939, 2.939, 4.644], "r²SCAN bulk modulus, under a uniform stretch with no relaxation, GPa": 117, "supercell": "96 sites, about 12 Å or more from their images"}, "forms": {"as an interstitial": {"solution energy, eV": {"from He gas": {"static": {"r²SCAN": 2.85, "r²SCAN+rVV10": 2.84, "PBEsol": 2.71, "RPBE": 2.99}, "with zero-point energies": {"r²SCAN": 2.96, "r²SCAN+rVV10": 2.95, "PBEsol": 2.82, "RPBE": 3.09}}}, "agreement": "r²SCAN, r²SCAN+rVV10, PBEsol and RPBE put the static solution energy from He gas from 2.71 to 2.99 eV, a spread of 10% of r²SCAN's value.", "log₁₀ of the solubility in this form": {"under He": {"100 °C": {"r²SCAN": -45.6, "r²SCAN+rVV10": -45.4, "PBEsol": -43.7, "RPBE": -47.4}, "400 °C": {"r²SCAN": -28.0, "r²SCAN+rVV10": -28.0, "PBEsol": -27.0, "RPBE": -29.0}, "800 °C": {"r²SCAN": -19.8, "r²SCAN+rVV10": -19.8, "PBEsol": -19.1, "RPBE": -20.4}}}, "r²SCAN's lowest form": {"form": "The guest lies 1.69 Å from the nearest site, which is one of Ti.", "guest's nearest atoms' distances, Å": {"Ti": [1.85, 1.85, 1.85]}, "guest's Bader charge, e": -0.23, "guest's Bader volume, Å³": 4.4, "quanta of the guest's vibrations, meV": [46, 86, 86], "relaxation volume, Å³": 7.7, "strain energy of the fixed cell, eV": 0.01, "atoms around the guest (x y z from it, Å)": "Ti 0.00 -1.85 0.00; Ti 1.60 0.92 0.00; Ti -1.60 0.92 0.00; Ti 1.50 -0.87 -2.38; Ti -1.50 -0.87 -2.38; Ti 0.00 1.73 -2.38; Ti 1.50 -0.87 2.38; Ti -1.50 -0.87 2.38; Ti 0.00 1.73 2.38; Ti 2.93 -1.69 0.00; Ti -2.93 -1.69 0.00; Ti 0.00 3.39 0.00"}, "other low forms": [{"static energy over that form, eV": {"r²SCAN": 0.2, "r²SCAN+rVV10": 0.21, "PBEsol": 0.19, "RPBE": 0.19}, "in r²SCAN": {"form": "The guest lies 1.65 Å from the nearest site, which is one of Ti.", "guest's nearest atoms' distances, Å": {"Ti": [1.88, 2.0, 2.0, 2.0]}, "guest's Bader charge, e": -0.24, "guest's Bader volume, Å³": 4.6, "quanta of the guest's vibrations, meV": [50, 50, 76], "relaxation volume, Å³": 7.6, "strain energy of the fixed cell, eV": 0.01, "atoms around the guest (x y z from it, Å)": "Ti 0.00 0.00 -1.88; Ti 1.60 -0.92 0.76; Ti -1.60 -0.92 0.76; Ti 0.00 1.85 0.76; Ti 0.00 0.00 3.00; Ti 2.94 -0.01 -1.67; Ti -2.94 -0.01 -1.67; Ti -1.46 2.55 -1.67; Ti 1.46 2.55 -1.67; Ti 1.48 -2.54 -1.67; Ti -1.48 -2.54 -1.67; Ti 2.92 1.69 0.68; Ti -2.92 1.69 0.68; Ti 0.00 -3.38 0.68"}}]}, "at a vacancy": {"lone vacancy's formation energy, eV": {"r²SCAN": 2.33, "r²SCAN+rVV10": 2.42, "PBEsol": 2.19, "RPBE": 2.05}, "solution energy, with the making of the vacancy, eV": {"from He gas": {"static": {"r²SCAN": 3.91, "r²SCAN+rVV10": 3.97, "PBEsol": 3.69, "RPBE": 3.72}, "with zero-point energies": {"r²SCAN": 3.97, "r²SCAN+rVV10": 4.03, "PBEsol": 3.75, "RPBE": 3.77}}}, "binding energy, eV": {"static": {"r²SCAN": 1.28, "r²SCAN+rVV10": 1.29, "PBEsol": 1.22, "RPBE": 1.32}, "with zero-point energies": {"r²SCAN": 1.33, "r²SCAN+rVV10": 1.34, "PBEsol": 1.27, "RPBE": 1.37}}, "agreement": "r²SCAN, r²SCAN+rVV10, PBEsol and RPBE put the static binding energy from 1.22 to 1.32 eV, a spread of 8% of r²SCAN's value.", "log₁₀ of the vacancies per host atom that would trap half of the guests": {"100 °C": {"r²SCAN": -19.1, "r²SCAN+rVV10": -19.2, "PBEsol": -18.2, "RPBE": -19.6}, "400 °C": {"r²SCAN": -11.2, "r²SCAN+rVV10": -11.3, "PBEsol": -10.7, "RPBE": -11.5}, "800 °C": {"r²SCAN": -7.5, "r²SCAN+rVV10": -7.5, "PBEsol": -7.2, "RPBE": -7.6}}, "log₁₀ of the solubility in this form, with vacancies in equilibrium": {"under He": {"100 °C": {"r²SCAN": -58.0, "r²SCAN+rVV10": -58.9, "PBEsol": -55.1, "RPBE": -55.4}, "400 °C": {"r²SCAN": -34.3, "r²SCAN+rVV10": -34.8, "PBEsol": -32.7, "RPBE": -32.9}, "800 °C": {"r²SCAN": -23.3, "r²SCAN+rVV10": -23.6, "PBEsol": -22.3, "RPBE": -22.4}}}, "in r²SCAN": {"form": "The guest lies 0.92 Å from the nearest site, which is one of Ti. Site with no atom of its own within 0.7 Å: Ti (0.9 Å from the guest).", "guest's nearest atoms' distances, Å": {"Ti": [1.98, 2.39, 2.39]}, "guest's Bader charge, e": -0.13, "guest's Bader volume, Å³": 6.1, "quanta of the guest's vibrations, meV": [27, 37, 52], "relaxation volume, Å³": -0.4, "strain energy of the fixed cell, eV": 0.0, "atoms around the guest (x y z from it, Å)": "Ti 0.00 1.44 1.35; Ti 1.53 -1.13 1.45; Ti -1.53 -1.13 1.45; Ti -1.54 2.34 -0.93; Ti 1.54 2.34 -0.93; Ti 2.97 -0.18 -0.91; Ti -2.97 -0.18 -0.91; Ti 1.44 -2.81 -0.91; Ti -1.44 -2.81 -0.91; Ti 0.00 1.47 -3.17"}}}, "run_times": ["a perfect crystal, relaxed in r²SCAN in VASP, 3 runs (2 atoms): 49 to 251 s each on 32 vCPUs (AMD EPYC, Intel Xeon).", "a perfect crystal, relaxed in PBEsol in VASP, 2 runs (2 atoms): 106 to 151 s each on 32 vCPUs (AMD EPYC).", "a perfect crystal, relaxed in RPBE in VASP, 2 runs (2 atoms): 98 to 138 s each on 32 vCPUs (AMD EPYC, Intel Xeon).", "a perfect crystal, relaxed in r²SCAN+rVV10 in VASP, 2 runs (2 atoms): 206 to 262 s each on 32 vCPUs (AMD EPYC).", "a reference gas, relaxed in r²SCAN in VASP, with its vibrations (1 atoms): 48 s on 16 vCPUs (AMD EPYC).", "a reference gas, relaxed in PBEsol in VASP, with its vibrations (1 atoms): 33 s on 16 vCPUs (AMD EPYC).", "a reference gas, relaxed in RPBE in VASP, with its vibrations (1 atoms): 43 s on 16 vCPUs (AMD EPYC).", "a reference gas, relaxed in r²SCAN+rVV10 in VASP, with its vibrations (1 atoms): 65 s on 16 vCPUs (AMD EPYC).", "single points in r²SCAN and r²SCAN+rVV10 in VASP, with Bader charges by critic2, and r²SCAN's levels on the fine mesh, 8 runs (95 to 97 atoms): 3,574 to 11,261 s each on 32 vCPUs (AMD EPYC, Intel Xeon).", "a PBEsol single point in VASP, on the coarse mesh, 8 runs (95 to 97 atoms): 900 to 1,111 s each on 16 vCPUs (AMD EPYC, Intel Xeon).", "a RPBE single point in VASP, on the coarse mesh, 8 runs (95 to 97 atoms): 967 to 1,542 s each on 16 vCPUs (AMD EPYC).", "a search for forms and paths with the learned potential PET-MAD-S 1.6, which only proposes structures (97 atoms): 419 s on 8 vCPUs (AMD EPYC).", "a search for forms and paths with the learned potential PET-OMAD-S 1.0, which only proposes structures (97 atoms): 329 s on 8 vCPUs (AMD EPYC).", "the choice of the next runs, with any further paths from the learned potential PET-MAD-S 1.6, 7 runs: 2 to 4 s each on 4 vCPUs (AMD EPYC, Intel Xeon).", "a r²SCAN single point in VASP, to screen a proposed structure, 21 runs (95 to 97 atoms): 782 to 1,980 s each on 16 vCPUs (AMD EPYC, Intel Xeon).", "a r²SCAN relaxation in VASP, with the guest's force constants, 7 runs (96 to 97 atoms): 2,526 to 6,707 s each on 32 vCPUs (AMD EPYC, Intel Xeon).", "a r²SCAN search for a saddle in VASP, with the guest's force constants and a descent to its ends, 6 runs (97 atoms): 1,726 to 14,118 s each on 32 vCPUs (AMD EPYC, Intel Xeon).", "a r²SCAN search for a saddle in VASP, from an elastic band, with the guest's force constants and a descent to its ends (97 atoms): 10,184 s on 32 vCPUs (AMD EPYC).", "PBEsol single points in VASP, with and without spin, 3 runs (96 to 97 atoms): 2,079 to 2,197 s each on 16 vCPUs (AMD EPYC, Intel Xeon).", "a search for single sites' forms with the learned potential PET-MAD-S 1.6, which only proposes structures (95 atoms): 170 s on 4 vCPUs (AMD EPYC).", "a search for single sites' forms with the learned potential PET-OMat-S 1.0, which only proposes structures (95 atoms): 131 s on 4 vCPUs (AMD EPYC).", "a r²SCAN relaxation in VASP (95 atoms): 1,692 s on 32 vCPUs (AMD EPYC).", "a search for the guest's forms at a vacancy with the learned potential PET-MAD-S 1.6, which only proposes structures (96 atoms): 218 s on 8 vCPUs (AMD EPYC).", "a search for the guest's forms at a vacancy with the learned potential PET-OMAD-S 1.0, which only proposes structures (96 atoms): 124 s on 8 vCPUs (AMD EPYC)."]}